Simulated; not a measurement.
{"title": "GeH₂(g) + H* → GeH₃*, at a surface Sn atom next to Ge on H-covered Ge(001)-2×1", "sort": "insertion in a surface bond", "process": "epitaxy on Ge from the vapour, or its doping, pretreatment or contamination", "equation": "GeH₂(g) + H* → GeH₃*", "surface": "H-covered Ge(001)-2×1: rows of dimers, eight to a cell. Each dangling bond bears H. The site is the two atoms of one dimer (Sn and Ge), which each bear H. The step takes place at the first of those two atoms. In the equation, * marks a group on the surface.", "molecules": ["germylene"], "series": [{"series": "insertion in a surface bond, as the reaction changes (crystal: Ge; face: (001)-2×1; cover of the other sites: H; at a surface Sn atom next to Ge)", "what_changes": "the reaction", "here": "GeH₂(g) + H* → GeH₃*"}, {"series": "insertion in a surface bond, as the site's atoms change (reaction: GeH₂(g) + H* → GeH₃*; crystal: Ge; face: (001)-2×1; cover of the other sites: H)", "what_changes": "the site's atoms", "here": "at a surface Sn atom next to Ge"}], "method": {"slab": "The slab has 7 atomic layers, and was built at the bulk's r²SCAN+rVV10 lattice constants. Its lowest two layers are held, as is the underside's ending of H. The top's reconstruction and cover were chosen, and weren't tested against others. For this record DFT relaxed all but the 64 held atoms of the slab's 160 (SnGe₁₁₁H₄₈), in a periodic cell of 16.00 by 16.00 Å at 90° (2.56 nm²) that is 27.5 Å high.", "dft": "Plane-wave PAW DFT in our DFT code, with a cutoff of 510 eV (around which the plane waves fade out), the single k-point (0.25, 0.25), Gaussian smearing of 0.02 eV and a dipole correction. Each gas is one molecule in a box, at the same cutoff. Structures were converged on r²SCAN+rVV10's own forces, to 0.03 eV/Å unless a doubt says otherwise, by our optimiser, in which a learned potential only chooses the next point. Each energy is then a single point with a search for lower electronic states, magnetic ones included. The values in HSE06-D3(BJ), rev-vdW-DF2, RPBE and ωB97M-V are such single points on r²SCAN+rVV10's structures, and not those methods' own minima or saddles. RPBE has no dispersion term, so can put a state that dispersion binds, as it does a large adsorbed molecule, far too high.", "search": "Paths were searched with the potential PET-MAD (PET-MAD-S 1.6, learned from r²SCAN without spin), with D3(BJ) added. From 1 choice of reacting atoms it relaxed 112 poses with the bonds half made, tried to climb from 20 of them to saddles, and drove the bonds from 10 other starts, and found 14 paths, repeats included. One of the lowest paths was then tried in DFT. A lower path, or another reaction altogether, may exist. Any barrier between the gas and the path's start wasn't searched for in DFT.", "zero_point_terms": "They are harmonic, from the vibrations of 10 atoms at and around the reacting bonds, with all the others held. Each is for r²SCAN+rVV10's own states, and needn't suit a method whose value is between others."}, "known_errors": ["This sort of step hasn't been checked against measurements. Where 17 of our saddles' energies from the gas were set against experiments, mostly for small molecules on silicon and metals, r²SCAN+rVV10 was off by 0.38 eV on average (70% of their mean size), and too low in 16. On the same structures the error was 0.30 eV (55%) in rev-vdW-DF2, 0.28 eV (51%) in RPBE.", "In 94 random steps of this kind, a second search with two to four times the tries found a path more than 0.1 eV lower, or one with no barrier, in 6, where barriers averaged 1.0 eV. Six slower ones hadn't ended, and neither search can find a mechanism that wasn't among its routes.", "On our structures, mostly of non-metals, VASP's single points repeated 133 of r²SCAN+rVV10's barriers to 0.008 eV on average (1% of their mean size), and 159 reaction energies to 0.012 eV (1%). A finer k-mesh moved such values by under 0.01 eV on average (under 1%), and by 0.17 eV at most.", "Energies are electronic ones, extrapolated to no smearing, with no zero-point, thermal or entropy terms and no spin–orbit coupling. They hold for this slab and coverage, and the slab's size wasn't varied for this case."], "reacting_bonds": {"site_and_mechanism": "the Ge atom enters the Sn–H bond", "bonds_to_form": ["Ge161–Sn11", "Ge161–H159"], "bonds_to_break": ["Sn11–H159"]}, "outcome": "No barrier was found along this path. DFT followed it downhill to the reacted state. It starts 0.13 eV below the reactants apart, with the gas's nearest atom 3.3 Å from one of the surface's. The gas can also stay whole, as the adsorbed complex, and the barrier from that is unknown.", "values": [{"quantity": "barrier from the path's start to its end", "definition": "No saddle was found, in r²SCAN+rVV10. The other methods didn't test that.", "eV": {"r²SCAN+rVV10": 0.0}}, {"quantity": "adsorption energy", "definition": "The energy of the adsorbed complex less that of the reactants apart. It's negative where the gas binds, before it reacts. Only places near the reacting sites were searched.", "eV": {"r²SCAN+rVV10": -1.08, "HSE06-D3(BJ)": -1.13, "rev-vdW-DF2": -0.99, "RPBE": -0.44, "ωB97M-V": -0.86}, "agreement": "The slab's 4 methods with dispersion agree on the sign, and span 0.27 eV, or 25% of r²SCAN+rVV10's value. RPBE, without dispersion, has the same sign as r²SCAN+rVV10.", "zero_point_term_to_add_eV": {"r²SCAN+rVV10": 0.08}}, {"quantity": "reaction energy", "definition": "The energy of the path's end less that of the reactants apart. It's negative where the step releases energy. The product is the minimum in which this path ends, and may not be the lowest.", "eV": {"r²SCAN+rVV10": -2.51, "HSE06-D3(BJ)": -2.52, "rev-vdW-DF2": -2.23, "RPBE": -1.96, "ωB97M-V": -2.23}, "agreement": "The slab's 4 methods with dispersion agree on the sign, and span 0.29 eV, or 12% of r²SCAN+rVV10's value. RPBE, without dispersion, has the same sign as r²SCAN+rVV10.", "zero_point_term_to_add_eV": {"r²SCAN+rVV10": 0.16}}], "states": {"about": "All of these are r²SCAN+rVV10's, unless a key names another method. An atom's number is its place in the cell, and a bonded neighbour is any atom within about 1.3 times the sum of the covalent radii, which at a saddle can be a mere contact. Energies count from the surface before the step, with any arriving gas far away. Stiff vibrations are the harmonic ones above 1300 cm⁻¹, of the atoms around the reacting bonds alone. Bader's charges are left out where their basins were doubtful, and on a slab with covalent bonds between like atoms, where their signs can mislead. Löwdin's are on another scale, and are too positive by the electrons that their orbitals miss, as their mean shows. A slab's gap and edges are those of the whole thin slab at its k-points, surface states and underside included, so they aren't the material's own. Those points omit Γ, so they can overstate even the slab's gap, and serve only to compare states. Where a molecule has no bound empty level, its LUMO is a state of its box. The dipole is the whole cell's, and is positive where its positive end is on top.", "in_order": [{"state": "the surface before the step", "is": "a minimum", "lengths_Å": {"Sn11–H159": 1.72}, "stiff_vibrations_per_cm": [1851, 2037, 2051], "bonded_neighbours_Å": {"Sn11": "H159 1.72, Ge23 2.61, Ge27 2.61, Ge12 2.67", "H159": "Sn11 1.72"}, "loewdin_charges_e": {"Sn11": 0.34, "H159": -0.07, "mean of all atoms": 0.03}, "gap_eV": {"r²SCAN+rVV10": 1.78, "HSE06-D3(BJ)": 2.17}, "band_edges_from_the_vacuum_eV": {"r²SCAN+rVV10": {"highest_filled": -5.12, "lowest_empty": -3.34}, "HSE06-D3(BJ)": {"highest_filled": -5.29, "lowest_empty": -3.12}}, "dipole_e_Å": 0.19}, {"state": "the arriving gas", "is": "a molecule of GeH₂", "stiff_vibrations_per_cm": [1905, 1916], "bonded_neighbours_Å": {"Ge161": "H162 1.59, H163 1.59"}, "loewdin_charges_e": {"Ge161": 0.25, "mean of all atoms": 0.04}, "homo_lumo_gap_eV": {"r²SCAN+rVV10": 2.47, "HSE06-D3(BJ)": 3.18}}, {"state": "the adsorbed complex", "is": "a minimum off the path, the lowest that was found with the gas whole, which may lie at another site", "energy_eV": -1.08, "lengths_Å": {"Ge161–H151": 1.78, "Ge161–Ge7": 3.03}, "stiff_vibrations_per_cm": [1318, 1857, 1870, 1879, 2054], "bonded_neighbours_Å": {"Ge7": "H151 1.68, Ge19 2.42, Ge23 2.42, Ge8 2.51, Ge161 3.03", "H151": "Ge7 1.68, Ge161 1.78", "Ge161": "H163 1.59, H162 1.59, H151 1.78, Ge7 3.03"}, "loewdin_charges_e": {"Ge7": 0.19, "H151": -0.03, "Ge161": 0.06, "mean of all atoms": 0.03}, "gap_eV": {"r²SCAN+rVV10": 1.74, "HSE06-D3(BJ)": 2.13}, "dipole_e_Å": 0.04, "other_bonds_since_the_reactants": "Ge7–Ge161 and H151–Ge161 formed"}, {"state": "the path's start", "is": "no minimum, but the point from which DFT's free relaxation began, as the potential's search placed it", "energy_eV": -0.13, "lengths_Å": {"Ge161–Sn11": 4.55, "Ge161–H159": 3.29, "Sn11–H159": 1.73}}, {"state": "the path's end", "is": "a minimum", "energy_eV": -2.51, "lengths_Å": {"Ge161–Sn11": 2.61, "Ge161–H159": 1.53, "Sn11–H159": 3.45}, "stiff_vibrations_per_cm": [2035, 2048, 2119, 2138, 2141], "bonded_neighbours_Å": {"Sn11": "Ge161 2.61, Ge27 2.62, Ge23 2.62, Ge12 2.68", "H159": "Ge161 1.53", "Ge161": "H162 1.53, H159 1.53, H163 1.53, Sn11 2.61"}, "loewdin_charges_e": {"Sn11": 0.25, "H159": -0.03, "Ge161": 0.21, "mean of all atoms": 0.03}, "gap_eV": {"r²SCAN+rVV10": 1.78, "HSE06-D3(BJ)": 2.17}, "dipole_e_Å": 0.23}]}, "structures": {"about": "Positions in Å of the reacting groups and the atoms that hold them, with the vacuum along +z. The slab is periodic in its plane, so two bonded atoms may be printed a cell apart. The minima and saddles are r²SCAN+rVV10's.", "the path's start": "Sn11 8.76 8.00 15.57; Ge12 11.42 8.00 15.39; Ge23 8.10 5.94 14.09; Ge27 8.10 10.07 14.09; H159 8.23 8.01 17.22; Ge161 10.02 8.76 19.87; H162 10.69 7.33 19.83; H163 9.34 8.41 21.27", "the path's end": "Sn11 8.71 8.00 15.56; Ge12 11.38 8.00 15.39; Ge23 8.09 5.94 14.07; Ge27 8.09 10.06 14.07; H159 7.08 6.72 18.31; Ge161 7.69 8.07 17.96; H162 8.76 8.40 18.99; H163 6.60 9.13 18.02"}, "run_times": ["relaxations with the learned potential PET-MAD and D3(BJ) (160 atoms): 27 s on 8 vCPUs (AMD EPYC).", "search for the step's paths with the learned potential PET-MAD and D3(BJ) (163 atoms): 1,944 s on 16 vCPUs (Intel Xeon).", "r²SCAN+rVV10 relaxation in our DFT code, with the learned potential PET-MAD choosing the steps, 3 runs (160 to 163 atoms): 151 to 963 s each on 16 vCPUs (AMD EPYC, Intel Xeon, Intel Xeon 6975P-C).", "r²SCAN+rVV10 single point in our DFT code, with a search for lower electronic states, 5 runs (160 to 163 atoms): 228 to 1,077 s each on 16 vCPUs (AMD EPYC, Intel Xeon).", "r²SCAN+rVV10 relaxation of a molecule in our DFT code, with the learned potential PET-MAD choosing the steps (3 atoms): 18 s on 8 vCPUs (AMD EPYC).", "r²SCAN+rVV10 single point of a molecule in our DFT code, with a search for lower electronic states (3 atoms): 21 s on 8 vCPUs (AMD EPYC).", "r²SCAN+rVV10 search for saddles and their ends in our DFT code, with the learned potential PET-MAD choosing the steps (163 atoms): 933 s on 16 vCPUs (AMD EPYC).", "rev-vdW-DF2 single point of a molecule in our DFT code, with a search for lower electronic states (3 atoms): 18 s on 8 vCPUs (AMD EPYC).", "RPBE single point of a molecule in our DFT code, with a search for lower electronic states (3 atoms): 14 s on 8 vCPUs (AMD EPYC).", "HSE06-D3(BJ) single point of a molecule in our DFT code, with a search for lower electronic states (3 atoms): 18 s on 8 vCPUs (AMD EPYC).", "ωB97M-V single point of a molecule in our DFT code, with a search for lower electronic states (3 atoms): 42 s on 8 vCPUs (AMD EPYC).", "rev-vdW-DF2 single point in our DFT code, with a search for lower electronic states (160 atoms): 245 s on 16 vCPUs (AMD EPYC).", "RPBE single point in our DFT code, with a search for lower electronic states (160 atoms): 249 s on 16 vCPUs (Intel Xeon).", "a run of our DFT code that needed more memory, 2 runs (160 atoms): 667 to 1,033 s each on 16 vCPUs (AMD EPYC, Intel Xeon).", "HSE06-D3(BJ) single point in our DFT code, with a search for lower electronic states (160 atoms): 2,155 s on 32 vCPUs (Intel Xeon).", "ωB97M-V single point in our DFT code, with a search for lower electronic states (160 atoms): 3,157 s on 32 vCPUs (AMD EPYC).", "rev-vdW-DF2 single points on 2 structures in our DFT code, with a search for lower electronic states (163 atoms): 1,017 s on 16 vCPUs (Intel Xeon).", "RPBE single points on 2 structures in our DFT code, with a search for lower electronic states (163 atoms): 503 s on 16 vCPUs (Intel Xeon 6975P-C).", "HSE06-D3(BJ) single points on 2 structures in our DFT code, with a search for lower electronic states (163 atoms): 96 s on one H100.", "ωB97M-V single points on 2 structures in our DFT code, with a search for lower electronic states (163 atoms): 254 s on one H100.", "r²SCAN+rVV10 force constants by finite differences in our DFT code, 3 runs (160 to 163 atoms): 1,022 to 1,644 s each on 16 vCPUs (AMD EPYC).", "r²SCAN+rVV10 force constants by finite differences in our DFT code (3 atoms): 59 s on 8 vCPUs (Intel Xeon)."]}